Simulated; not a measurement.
{"formula": "CaMn3(CO3)4", "space_group": "R32", "property": "dielectric response", "method": {"name": "r²SCAN+U (U = 1.7 eV on Mn) finite displacements for the vibrations and the Born charges, by forces and Berry phases, and HSE06 perturbation theory for the electronic permittivity, at 0 K, in its magnetic order and averaged over that order's domains", "program": "dft", "known_error": "In our tests of this method on magnetic insulators in which HSE06 gave a value, most of them with a U, the electronic permittivity was typically 5% from the measured one (12 crystals, whose mean errors reached 10%), and the static one typically 7% (15, many measured at room temperature, whose mean errors reached 21%)."}, "notes": ["Perturbation theory here doesn't take r²SCAN with spin, so the electronic permittivity is HSE06's, on the same structure.", "The indices and the reflectance, at normal incidence, hold well below the gap and above the vibrations, and the polarisability is by Clausius and Mossotti's relation. A single permittivity is a mean over directions, and the single index and the reflectance follow from the mean electronic permittivity. The principal indices are listed lowest first, and the birefringence is their spread.", "Tensors have x along a and y in the plane of a and b, and a Born tensor is that of the atom at its site's listed position, with a row for each direction of the field. An element's sites are numbered in the structure's order.", "The listed frequencies are harmonic, at Γ and transverse, with each degenerate set given once, and a negative one is imaginary. Stability away from Γ wasn't calculated.", "The remaining notes are on the crystal's structure and ground state.", "In our tests on oxides of divalent Mn or Ni, the gap in r²SCAN with a U was mostly too narrow, by up to 1.8 eV.", "r²SCAN+U can choose the wrong magnetic order, or give one to a crystal that really has none."], "caution": "Some of these results are doubtful; see the notes after them.", "structure": {"cell": {"a": 9.734, "c": 8.09}, "sites": [["Ca", "3a", 0, 0, 0], ["Mn", "9d", 0.534, 0, 0], ["C", "3b", 0, 0, 0.5], ["C", "9e", 0.4629, 0, 0.5], ["O", "9e", 0.5949, 0, 0.5], ["O", "9e", 0.868, 0, 0.5], ["O", "18f", -0.0008, 0.2003, 0.8244]], "relaxed_in": "r²SCAN+U (U = 1.7 eV on Mn)", "starting_structure": "a calculated one from the Alexandria database"}, "values": {"static_permittivity": null, "electronic_permittivity": 2.88, "ionic_permittivity": null, "refractive_index": 1.7, "principal_refractive_indices": [1.565, 1.759, 1.759], "birefringence": 0.194, "reflectance_below_the_gap": 0.067, "electronic_polarisability_Å3_per_formula_unit": 20.3, "static_permittivity_tensor": null, "electronic_permittivity_tensor": [[3.09, 0, 0], [0, 3.09, 0], [0, 0, 2.45]], "born_charges_e": [{"site": "Ca", "mean": 2.45, "tensor": [[2.48, 0, 0], [0, 2.48, 0], [0, 0, 2.4]]}, {"site": "Mn", "mean": 2.51, "tensor": [[2.55, 0, 0], [0, 2.54, -0.02], [0, 0, 2.43]]}, {"site": "C1", "mean": 2.39, "tensor": [[3.47, 0, 0], [0, 3.47, 0], [0, 0, 0.23]]}, {"site": "C2", "mean": 2.34, "tensor": [[3.41, 0, 0], [0, 3.25, 0.11], [0, 0.28, 0.35]]}, {"site": "O1", "mean": -1.65, "tensor": [[-2.82, 0, 0], [0, -1.23, -0.18], [0, -0.19, -0.91]]}, {"site": "O2", "mean": -1.64, "tensor": [[-2.82, 0, 0], [0, -1.19, -0.28], [0, -0.21, -0.91]]}, {"site": "O3", "mean": -1.58, "tensor": [[-1.6, -0.69, -0.25], [-0.6, -2.23, -0.05], [-0.28, -0.1, -0.92]]}], "infrared_active_frequencies_cm-1": [-29, 84, 106, 111, 141, 146, 151, 175, 185, 185, 210, 239, 255, 278, 293, 307, 307, 322, 334, 689, 709, 713, 728, 842, 852, 852, 1101, 1423, 1445, 1449, 1472], "permittivity_that_each_adds": null, "other_optical_frequencies_cm-1": [119, 237, 366, 703, 1099, 1110, 1463], "highest_polar_longitudinal_frequency_cm-1": 1591}, "ground_state": {"method": "r²SCAN+U", "program": "dft", "energy_above_hull_meV_per_atom": 15, "magnetic_order": "antiferromagnetic"}, "notes_on_the_results": {"notes": ["The static permittivity is too unsure to count as a result. A polar vibration, at 29i cm⁻¹, is too near zero to tell whether the crystal would distort, since for such a vibration a real frequency under 29 cm⁻¹ can't be told from an imaginary one. From the electrons and the real vibrations alone, the static permittivity would be 9.42 in the plane of a and b and 6.47 along c, with a mean of 8.44. That leaves out a polar vibration that came out imaginary or at zero, so a real crystal's value may be far higher for a field along that vibration's dipole.", "The lowest optical vibration's kinetic energy is 69% O, 16% Ca and 15% Mn, and the highest one's 73% C and 27% O.", "By site, the lowest vibration's kinetic energy is 48% O1, 18% O3, 16% Ca and 15% Mn.", "For comparison, the crystal was relaxed again and calculated wholly in PBEsol, with a U of 3.9 eV on Mn. Its volume there is 0.1% smaller. Its gap on the k-mesh is then 3.78 eV. That gives a mean electronic permittivity of 3.16 and no firm static one, with the lowest vibration at 23i cm⁻¹. That relaxation, and any run in PBEsol with phonons or Berry phases, count in this record's times, but not in its values."]}, "run_times": {"this_property": ["r²SCAN+U finite-difference Γ-point phonons with their ground state (40 atoms, 20 k-points, spin-polarised): 20 min on 16 vCPUs (Intel Xeon).", "r²SCAN+U single point with Berry-phase polarisation, 61 runs (40 atoms, 36 k-points, spin-polarised): 9 to 66 s each on 16 vCPUs, summing to 38 min.", "HSE06 single point (40 atoms, 6 k-points, spin-polarised): 29 s on 16 vCPUs (AMD EPYC).", "HSE06 DFPT permittivity and Born charges with their ground state (40 atoms, 6 k-points, further k-points of its own for the field's response, spin-polarised): 4.5 min on 32 vCPUs (Intel Xeon).", "PBEsol+U single point (40 atoms, 20 k-points, spin-polarised): 23 s on 4 vCPUs (AMD EPYC).", "PBEsol+U single point (40 atoms, 108 k-points, spin-polarised): 38 s on 16 vCPUs (AMD EPYC).", "PBEsol+U relaxation (40 atoms, 20 k-points, spin-polarised, 5 steps): 20 s on 16 vCPUs (AMD EPYC).", "PBEsol+U single point with band energies, 3 runs (40 atoms, 108 k-points, spin-polarised): from 72 s (bands at 20 k-points) to 1.7 min (bands at 79 k-points) on 16 vCPUs (AMD EPYC), summing to 4.3 min.", "PBEsol+U DFPT Γ-point phonons, permittivity and Born charges with their ground state (40 atoms, 20 k-points, further k-points of its own for the field's response, spin-polarised): 8.9 min on 16 vCPUs (Intel Xeon).", "Together these used 22 vCPU-hours."]}}